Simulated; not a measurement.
{"formula": "Ce3CCl5", "space_group": "C2/c", "property": "orbital make-up of the electronic states", "method": {"name": "r²SCAN+U (U = 1 eV on Ce), with Löwdin's projections of the states", "program": "dft", "known_error": "We haven't tested it with a U on an f shell, and without a U another choice of orbitals often changes a share by 10 to 60% of itself, and typically moves a centre by 0.1 eV, or by 0.3 for an early metal's d and 0.7 for a metal's p."}, "notes": ["The DFT code projects the states on free atoms' orbitals, made orthogonal by Löwdin's method, and our own script averages over energy, so counts and shares are approximate.", "A shell's centre is the mean energy of the middle 80% of its filled states, over all its element's atoms, and its marks are the means around their 10% and 90% points. Its count includes its share of the bonds, so a formally empty shell has one too.", "Energies are from the valence-band top, and states are counted down to −12 eV, or −17 for Ce 5d, C 2p and Cl 3p. A shell may have gaps between its marks, so its centre is a mean and needn't be a level. Weight in a distant band can pull a mark far out, and the centre too.", "The U lowers the filled states of the shell that it acts on and raises the empty ones, so these figures depend on its size.", "The shares of the highest filled and the lowest empty state are means over any states that are degenerate with them. Those within 0.3 eV can differ, since a flatter band nearby can outweigh that state.", "The rest of the states lies in shells that aren't named, such as most elements' outer s, or in no orbital, as between the atoms. Most metals' empty p shells aren't projected on, so their neighbours' counts and shares take in part of that weight.", "The d shell of Ce is wide enough to take in part of the neighbours' states, so its weight in the filled states can be too high.", "These states are calculated without spin–orbit coupling, which would split Ce 4f.", "The remaining notes are on the crystal's structure and ground state.", "In our tests on UO₂, CeO₂ and CeF₃, the gap in r²SCAN+U was about 1 to 3 eV too narrow (against the measured gaps in Chen and Kaltsoyannis, J. Phys. Chem. C 126, 11426, 2022; Lukens et al., Chemical Science, 2023; and Itoh et al., Journal of Luminescence, 2009).", "r²SCAN+U can choose the wrong magnetic order, or give one to a crystal that really has none."], "caution": "The crystal's structure or ground state is in some doubt; see the notes after the results.", "structure": {"cell": {"a": 14.031, "b": 8.739, "c": 15.887, "beta": 97.55}, "sites": [["Ce", "8f", 0.1274, 0.0864, 0.437], ["Ce", "8f", 0.1423, 0.3555, 0.9538], ["Ce", "8f", 0.2178, 0.3727, 0.2026], ["C", "8f", 0.2293, 0.1187, 0.9292], ["Cl", "8f", 0.0182, 0.137, 0.5814], ["Cl", "8f", 0.0246, 0.3737, 0.0987], ["Cl", "8f", 0.1268, 0.0897, 0.2562], ["Cl", "8f", 0.1325, 0.3528, 0.7645], ["Cl", "8f", 0.2391, 0.3601, 0.4051]], "relaxed_in": "r²SCAN+U (U = 1 eV on Ce)", "starting_structure": "a calculated one from the Materials Project"}, "values": {"filled_shells": {"Ce 5d": {"electrons_per_atom": 1.7, "centre_eV": null, "lower_mark_eV": null, "upper_mark_eV": -0.9}, "Ce 4f": {"electrons_per_atom": 1.2, "centre_eV": -0.4, "lower_mark_eV": -1.9, "upper_mark_eV": 0.0}, "C 2p": {"electrons_per_atom": 3.1, "centre_eV": -1.12, "lower_mark_eV": -1.5, "upper_mark_eV": -0.8}, "Cl 3p": {"electrons_per_atom": 5.4, "centre_eV": -4.64, "lower_mark_eV": -5.6, "upper_mark_eV": -3.8}}, "shares_within_0.3_eV_of_the_valence_band_top_percent": {"Ce 4f": 98, "Ce 5d": 1, "Cl 3p": 1}, "shares_within_0.3_eV_of_the_conduction_band_bottom_percent": {"Ce 4f": 92, "Ce 5d": 6, "Cl 3p": 1, "the rest": 1}, "shares_of_the_highest_filled_state_percent": {"Ce 4f": 97, "Ce 5d": 1, "Cl 3p": 1}, "shares_of_the_lowest_empty_state_percent": {"Ce 4f": 77, "Ce 5d": 20, "Cl 3p": 1, "C 2p": 1, "the rest": 2}, "other_spins_edge_below_the_valence_band_top_eV": 0.71, "other_spins_edge_above_the_conduction_band_bottom_eV": 0.53, "top_and_bottom_have_opposite_spins": false}, "ground_state": {"method": "r²SCAN+U", "program": "dft", "energy_above_hull_meV_per_atom": 0, "magnetic_order": "ferromagnetic", "kind_of_order_is_decided_in_this_method": false}, "notes_on_the_results": {"notes": ["Part of Ce 5d lies far down, among the s bands, which pull its lower mark down to −10.7 eV, and can pull its centre too, which comes out at −3.75 eV, so neither is given as a value.", "The remaining notes are on the crystal's structure and ground state.", "The magnetic order is undecided, since the runs disagree on how the lowest states rank.", "The electrons with a U may settle in several states, and this is the lowest that a search found in this cell."]}, "run_times": {"this_property": ["r²SCAN+U single point with density of states (36 atoms, 48 k-points, 256-point k-mesh for the density of states, spin-polarised): 16 min on 16 vCPUs (AMD EPYC)."]}}